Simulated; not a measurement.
{"formula": "C7H14MnO12", "space_group": "P-1", "property": "Bader charges", "method": {"name": "r²SCAN+U+rVV10 (U = 1.7 eV on Mn), with Bader's analysis of the density", "program": "our DFT code", "known_error": "In our tests on over 100 crystals, our DFT code's and VASP's mean charges of an element differed by 0.01 e in the median, and by about 0.3 e at most, in perchlorates, where our DFT code's match a calculation with all the electrons."}, "notes": ["Sites are numbered by element in the order of the structure's list, and are given only where an element's atoms differ by 0.05 e or more.", "A Bader charge is not an oxidation state: in a salt it's usually smaller, and in an alloy it also counts how the atoms share the space.", "Our own script averages the atoms' charges, and gives any maximum of the density on a bond between two like atoms of a non-metal or metalloid to those atoms.", "The remaining notes are on the crystal's structure and ground state.", "In our tests on oxides of divalent Mn or Ni, the gap in r²SCAN with a U was mostly too narrow, by up to 1.8 eV.", "r²SCAN+U+rVV10 can choose the wrong magnetic order, or give one to a crystal that really has none."], "values": {"mean_charges_e": {"Mn": 1.63, "H": 0.57, "C": 0.8, "O": -1.26}, "charges_of_unlike_sites_e": {"H1": 0.16, "H2": 0.65, "H3": 0.65, "H4": 0.62, "H5": 0.64, "H6": 0.13, "H7": 0.63, "H8": 0.61, "H9": 0.65, "H10": 0.64, "H11": 0.66, "H12": 0.64, "H13": 0.65, "H14": 0.62, "C1": 1.82, "C2": 0.03, "C3": 0.95, "C4": 0.47, "C5": 0.03, "C6": 0.47, "C7": 1.83, "O1": -1.28, "O2": -1.29, "O3": -1.22, "O4": -1.29, "O5": -1.23, "O6": -1.17, "O7": -1.31, "O8": -1.29, "O9": -1.26, "O10": -1.3, "O11": -1.25, "O12": -1.27}, "mean_basin_volumes_Å3": {"Mn": 10.0, "H": 2.3, "C": 7.7, "O": 16.9}}, "structure": {"cell": {"a": 7.249, "b": 9.976, "c": 10.147, "alpha": 61.63, "beta": 76.85, "gamma": 69.09}, "sites": [["Mn", "2i", 0.1811, 0.2403, 0.132], ["H", "2i", -0.0082, 0.8358, 0.2084], ["H", "2i", 0.0234, 0.9619, 0.6694], ["H", "2i", 0.0694, 0.8337, 0.6113], ["H", "2i", 0.1389, 0.8601, 0.9667], ["H", "2i", 0.2657, 0.9935, 0.0465], ["H", "2i", 0.2821, 0.5494, 0.6273], ["H", "2i", 0.2668, 0.7057, 0.7947], ["H", "2i", 0.3606, 0.8388, 0.9483], ["H", "2i", 0.3582, 0.1681, 0.3947], ["H", "2i", 0.4021, 0.9235, 0.18], ["H", "2i", 0.4091, 0.4375, 0.9133], ["H", "2i", 0.4058, 0.3077, 0.8679], ["H", "2i", 0.4728, 0.0369, 0.3389], ["H", "2i", 0.4854, 0.6893, 0.7932], ["C", "2i", 0.06, 0.58, 0.1485], ["C", "2i", 0.078, 0.7248, 0.2901], ["C", "2i", 0.1279, 0.7187, 0.4222], ["C", "2i", 0.126, 0.5897, 0.2731], ["C", "2i", 0.2368, 0.5644, 0.5254], ["C", "2i", 0.2778, 0.4358, 0.4987], ["C", "2i", 0.3808, 0.267, 0.6039], ["O", "2i", 0.0037, 0.7102, 0.0362], ["O", "2i", 0.0542, 0.8462, 0.705], ["O", "2i", 0.0759, 0.839, 0.4471], ["O", "2i", 0.0579, 0.4465, 0.1704], ["O", "2i", 0.2336, 0.9213, 0.9313], ["O", "2i", 0.2233, 0.4465, 0.3749], ["O", "2i", 0.299, 0.0178, 0.1202], ["O", "2i", 0.388, 0.1486, 0.3048], ["O", "2i", 0.3933, 0.6262, 0.8304], ["O", "2i", 0.4064, 0.3255, 0.9547], ["O", "2i", 0.4006, 0.16, 0.566], ["O", "2i", 0.4361, 0.2507, 0.7205]], "relaxed_in": "r²SCAN+U+rVV10 (U = 1.7 eV on Mn)", "starting_structure": "a measured one from the Crystallography Open Database"}, "ground_state": {"method": "r²SCAN+U+rVV10", "program": "our DFT code", "energy_above_hull_meV_per_atom": 110, "magnetic_order": "antiferromagnetic"}, "notes_on_the_results": {"notes": ["The remaining notes are on the crystal's structure and ground state.", "Its volume ends 5% smaller than in the measured structure from which it began. The calculation leaves out thermal and zero-point expansion."]}, "run_times": {"this_property": ["Our DFT code, r²SCAN+U+rVV10 single point with Bader charges (68 atoms, 80 k-points, spin-polarised): 1.9 min on 16 vCPUs (AMD EPYC)."]}}